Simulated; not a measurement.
{"formula": "GaBr2F", "space_group": "Pnna", "property": "effective masses", "method": {"name": "r²SCAN+rVV10 without spin–orbit coupling or phonons, as the bare bands' conductivity masses, averaged over each edge's carriers at 300 K", "program": "The DFT code and BoltzTraP2 26.3.1", "known_error": "In our tests against HSE06 with spin–orbit coupling, r²SCAN's mean masses were 8% off for the electrons of 12 semiconductors and 13% off for the holes of nine, which were mostly too light."}, "notes": ["A carrier's mass is the harmonic mean over directions.", "The distance to the next band is the least at one k-point, among the states within 0.1 eV of the edge.", "The remaining notes are on the crystal's structure and ground state.", "The gap of a halide in r²SCAN+rVV10 is typically 25 to 35% too narrow, by our tests."], "values": {"electron_mass_mₑ": 0.5, "electron_masses_by_direction_mₑ": {"along a": 0.44, "along b": 0.45, "along c": 0.69}, "electron_density_of_states_mass_mₑ": 0.5, "effective_density_of_conduction_states_at_300_K_per_cm3": 8.8e+18, "conduction_bottom_at": "Γ", "distance_to_the_next_conduction_band_eV": 0.22, "hole_mass_mₑ": 2.6, "hole_masses_by_direction_mₑ": {"along a": 1.7, "along b": 2.6, "along c": 6.3}, "hole_density_of_states_mass_mₑ": 3.0, "effective_density_of_valence_states_at_300_K_per_cm3": 1.3e+20, "valence_top_at": "Γ", "distance_to_the_next_valence_band_eV": 0.0}, "structure": {"cell": {"a": 6.467, "b": 4.517, "c": 15.566}, "sites": [["Ga", "4c", 0.25, 0, 0.1648], ["Br", "8e", -0.0108, 0.2503, 0.1027], ["F", "4d", 0.3637, 0.25, 0.25]], "relaxed_in": "r²SCAN+rVV10", "starting_structure": "a calculated one from the Alexandria database"}, "ground_state": {"method": "r²SCAN+rVV10", "program": "dft", "energy_above_hull_meV_per_atom": 60, "magnetic_order": "none"}, "run_times": {"this_property": ["r²SCAN+rVV10 single point with band energies, 6 runs (16 atoms, 24 k-points): from 11 s (bands at 32 k-points) to 26 s (bands at 154 k-points) on 16 vCPUs (Intel Xeon), summing to 2.0 min.", "BoltzTraP2, band interpolation and Boltzmann transport (16 atoms, 10 bands, 470 irreducible k-points): 10 s on 4 vCPUs (Intel Xeon).", "Together these used 33 vCPU-minutes."]}}